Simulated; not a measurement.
{"formula": "C36H28Fe3N10S2", "space_group": "P-1", "property": "orbital make-up of the electronic states", "method": {"name": "r²SCAN+rVV10, with Löwdin's projections of the states", "program": "our DFT code", "known_error": "In our tests on 61 crystals, our DFT code and VASP agreed within 0.05 eV on a centre and 1 point on a share nine times in ten, but another choice of orbitals often changes a share by 10 to 60% of itself, and typically moves a centre by 0.1 eV, or by 0.3 for an early metal's d and 0.7 for a metal's p."}, "notes": ["Our DFT code projects the states on free atoms' orbitals, made orthogonal by Löwdin's method, and our own script averages over energy, so counts and shares are approximate.", "A shell's centre is the mean energy of the middle 80% of its filled states, over all its element's atoms, and its marks are the means around their 10% and 90% points. Its count includes its share of the bonds, so a formally empty shell has one too.", "What a shell has below the lowest energy that is counted, as in the 2s bands of N, O and F, is left out, so its count can be short.", "Energies are from the valence-band top, and states are counted down to −12 eV. A shell may have gaps between its marks, so its centre is a mean and needn't be a level. Weight in a distant band can pull a mark far out, and the centre too.", "The shares of the highest filled and the lowest empty state are means over any states that are degenerate with them. Those within 0.3 eV can differ, since a flatter band nearby can outweigh that state.", "The rest of the states lies in shells that aren't named, such as most elements' outer s, or in no orbital, as between the atoms. Most metals' empty p shells aren't projected on, so their neighbours' counts and shares take in part of that weight."], "caution": "The crystal's structure or ground state is in some doubt; see the notes after the results.", "structure": {"cell": {"a": 7.486, "b": 10.161, "c": 11.934, "alpha": 112.53, "beta": 92.96, "gamma": 104.09}, "sites": [["Fe", "1a", 0, 0, 0], ["Fe", "2i", 0.0317, 0.6938, 0.3519], ["C", "2i", 0.0561, 0.3841, 0.8316], ["C", "2i", 0.09, 0.2439, 0.7684], ["C", "2i", 0.1158, 0.69, 0.5149], ["C", "2i", 0.1469, 0.8395, 0.527], ["C", "2i", 0.1535, 0.482, 0.7809], ["C", "2i", 0.2073, 0.2566, 0.6803], ["C", "2i", 0.2186, 0.6195, 0.4244], ["C", "2i", 0.2176, 0.1328, 0.2581], ["C", "2i", 0.2474, 0.4045, 0.6872], ["C", "2i", 0.242, 0.8664, 0.8605], ["C", "2i", 0.2688, 0.8616, 0.4436], ["C", "2i", 0.2843, 0.7367, 0.7949], ["C", "2i", 0.3128, 0.7255, 0.3804], ["C", "2i", 0.3223, 0.0212, 0.8882], ["C", "2i", 0.3189, 0.2558, 1.0207], ["C", "2i", 0.4352, 0.7703, 0.1], ["C", "2i", 0.4819, 0.0775, 0.8476], ["C", "2i", 0.5151, 0.6808, 0.0095], ["N", "2i", 0.0525, 0.6924, 0.8984], ["N", "2i", 0.1005, 0.8338, 0.9215], ["N", "2i", 0.125, 0.0532, 0.162], ["N", "2i", 0.1642, 0.6332, 0.8207], ["N", "2i", 0.2354, 0.1093, 0.9691], ["H", "2i", 0.0243, 0.6389, 0.5631], ["H", "2i", 0.0319, 0.1449, 0.7835], ["H", "2i", 0.0249, 0.5874, 0.0951], ["H", "2i", 0.0814, 0.9187, 0.5852], ["H", "2i", 0.2243, 0.5058, 0.3934], ["H", "2i", 0.253, 0.1687, 0.6149], ["H", "2i", 0.2489, 0.3228, 0.0872], ["H", "2i", 0.3152, 0.9622, 0.4285], ["H", "2i", 0.3081, 0.7237, 0.1277], ["H", "2i", 0.3284, 0.4479, 0.6302], ["H", "2i", 0.3865, 0.7128, 0.735], ["H", "2i", 0.4011, 0.7053, 0.3105], ["H", "2i", 0.4496, 0.5626, -0.0387], ["H", "2i", 0.4592, -0.0019, 0.2208], ["S", "2i", 0.3526, 0.2363, 0.3891]], "relaxed_in": "r²SCAN+rVV10", "starting_structure": "a measured one from the Crystallography Open Database"}, "values": {"filled_shells": {"Fe 3d": {"electrons_per_atom": 6.6, "centre_eV": -0.98, "lower_mark_eV": -4.6, "upper_mark_eV": -0.2}, "C 2p": {"electrons_per_atom": 2.7, "centre_eV": -5.75, "lower_mark_eV": -9.5, "upper_mark_eV": -2.3}, "N 2p": {"electrons_per_atom": 3.1, "centre_eV": -5.74, "lower_mark_eV": -9.5, "upper_mark_eV": -2.5}, "H 1s": {"electrons_per_atom": 0.7, "centre_eV": -7.31, "lower_mark_eV": -9.9, "upper_mark_eV": -5.0}, "S 3p": {"electrons_per_atom": 4.3, "centre_eV": -2.57, "lower_mark_eV": -6.3, "upper_mark_eV": -0.8}}, "shares_within_0.3_eV_of_the_valence_band_top_percent": {"Fe 3d": 65, "S 3p": 17, "C 2p": 9, "N 2p": 7, "the rest": 1}, "shares_within_0.3_eV_of_the_conduction_band_bottom_percent": {"C 2p": 57, "N 2p": 37, "Fe 3d": 2, "the rest": 4}, "shares_of_the_highest_filled_state_percent": {"Fe 3d": 70, "S 3p": 14, "C 2p": 8, "N 2p": 6, "the rest": 1}, "shares_of_the_lowest_empty_state_percent": {"C 2p": 57, "N 2p": 37, "Fe 3d": 1, "the rest": 4}}, "ground_state": {"method": "r²SCAN+rVV10", "program": "our DFT code", "energy_above_hull_meV_per_atom": 266, "magnetic_order": "none"}, "notes_on_the_results": {"notes": ["The remaining notes are on the crystal's structure and ground state.", "The crystal's relaxation moved far from the starting structure.", "Its volume ends 6% smaller than in the measured structure from which it began. The calculation leaves out thermal and zero-point expansion.", "In our tests on crystals of molecules, so narrow a gap in r²SCAN+rVV10 was typically 40 to 50% narrower than HSE06's."]}, "run_times": {"this_property": ["Our DFT code, r²SCAN+rVV10 single point with density of states (79 atoms, 36 k-points, 280-point k-mesh for the density of states): 7.4 min on 16 vCPUs (Intel Xeon)."]}}